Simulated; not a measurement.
{"formula": "HfTaN", "space_group": "C2/m", "property": "Bader charges", "method": {"name": "r²SCAN, with Bader's analysis of the density", "program": "our DFT code", "known_error": "In our tests on over 100 crystals, our DFT code's and VASP's mean charges of an element differed by 0.01 e in the median, and by about 0.3 e at most, in perchlorates, where our DFT code's match a calculation with all the electrons."}, "notes": ["A Bader charge is not an oxidation state: in a salt it's usually smaller, and in an alloy it also counts how the atoms share the space.", "Our own script averages the atoms' charges, and gives any maximum of the density on a bond between two like atoms of a non-metal or metalloid to those atoms.", "Electrons between the atoms, as in an electride, count as an atom's unless the density has a maximum there.", "The values leave out spin–orbit coupling."], "caution": "The crystal's structure or ground state is in some doubt; see the notes after the results.", "values": {"mean_charges_e": {"Hf": 1.47, "Ta": 0.41, "N": -1.88}, "mean_basin_volumes_Å3": {"Hf": 13.6, "Ta": 18.3, "N": 10.8}}, "structure": {"cell": {"a": 11.385, "b": 3.132, "c": 5.452, "beta": 118.33}, "sites": [["Hf", "4i", 0.1214, 0, 0.4534], ["Ta", "4i", 0.3763, 0, 0.0412], ["N", "4i", 0.2496, 0, 0.2441]], "relaxed_in": "r²SCAN", "starting_structure": "a calculated one from the Alexandria database"}, "ground_state": {"method": "r²SCAN", "program": "our DFT code", "energy_above_hull_meV_per_atom": 76, "magnetic_order": "none"}, "notes_on_the_results": {"notes": ["The remaining notes are on the crystal's structure and ground state.", "Another structure of this formula, one from Alexandria in space group P4/nmm, lies 28 meV per atom below the crystal."]}, "run_times": {"this_property": ["Our DFT code, r²SCAN single point with Bader charges (6 atoms, 1,125 k-points): 37 s on 4 vCPUs (AMD EPYC)."]}}